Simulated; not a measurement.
{"formula": "CsK2Sn2Br7", "space_group": "Imm2", "property": "Mössbauer parameters", "of": {"nucleus": "119Sn"}, "method": {"name": "r²SCAN+rVV10", "program": "dft", "known_error": "In our tests its isomer shifts missed 27 measured ones by 0.12 mm/s on average, and its splittings were typically a quarter off, and too large for tin(II)."}, "notes": ["The parameters are for atoms at rest. Velocities are for the γ ray of 23.87 keV. The splitting has the sign of eQVzz, for the excited level's tabulated quadrupole moment Q of −132 mb (Stone, IAEA, INDC(NDS)-0833, 2021).", "The isomer shift is against CaSnO₃ or SnO₂, from the density at the nucleus by a straight line that is fitted to the measured shifts of 27 sites. How well it ranks similar crystals hasn't been tested.", "Spin–orbit coupling is left out, which can move the gradients at and beside Sn. In our tests it moved some heavy elements' by next to nothing, and Bi's in Bi₂Se₃ by over half.", "The remaining notes are on the crystal's structure and ground state.", "The gap of a halide in r²SCAN+rVV10 is typically 25 to 35% too narrow, by our tests.", "With spin–orbit coupling a gap in r²SCAN+rVV10 is usually too narrow, so it needn't be nearer the real one than the gap without."], "caution": "The crystal's structure or ground state is in some doubt; see the notes after the results.", "structure": {"cell": {"a": 6.079, "b": 23.143, "c": 6.325}, "sites": [["Cs", "2a", 0, 0, 0], ["K", "4d", 0, 0.2593, 0.5526], ["Sn", "4d", 0, 0.3805, 1.0008], ["Br", "2b", 0, 0.5, 0.9056], ["Br", "4d", 0, 0.1147, 0.5027], ["Br", "4d", 0, 0.2503, 1.0558], ["Br", "4d", 0, 0.3982, 0.418]], "relaxed_in": "r²SCAN+rVV10", "starting_structure": "a calculated one from the Alexandria database"}, "values": {"sites": {"Sn": {"isomer_shift_mm_per_s": 3.82, "quadrupole_splitting_mm_per_s": 0.87, "Vzz_1e21_V_per_m2": -9.74, "asymmetry": 0.67, "Vzz_axis": "towards a neighbouring Br"}}}, "ground_state": {"method": "r²SCAN+rVV10", "program": "dft", "energy_above_hull_meV_per_atom": 49, "magnetic_order": "none"}, "notes_on_the_results": {"notes": ["By Löwdin's projections, Sn's valence shell holds 1.88 s and 1.55 p electrons, of which the p orbital along the axis of Vzz holds 0.55 electrons, and the two across it 0.50 each on average. These counts move charge from anions to cations, so they compare only between sites with like neighbours, and to about 0.03 electron. In our tests an imbalance of under 0.2 electron followed the gradient poorly. In a few test crystals an s electron was worth about +3.6 mm/s of shift, and a p electron −0.4.", "The remaining notes are on the crystal's structure and ground state.", "The crystal's relaxation moved far from the starting structure."]}, "run_times": {"this_property": ["r²SCAN+rVV10 single point with electric field gradients (12 atoms, 120 k-points): 19 s on 16 vCPUs (Intel Xeon).", "r²SCAN+rVV10 single point (12 atoms, 120 k-points): 13 s on 16 vCPUs (AMD EPYC).", "Together these used 8.5 vCPU-minutes."]}}